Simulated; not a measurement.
{"formula": "BaW2O6", "space_group": "C2/m", "property": "lattice thermal conductivity", "of": {"temperature_K": 300}, "method": {"name": "the phonons' Boltzmann equation with three-phonon, four-phonon and isotope scattering but none by spins, and wave-like tunnelling between branches, on forces from r²SCAN+U", "program": "The DFT code, phono3py 4.13 and FourPhonon 1.3, with our own scripts for the force constants", "known_error": "In our test of r²SCAN near 300 K on 44 crystals that are bonded in three dimensions, it lay typically 13% above single crystals' measured values and 50% above polycrystals', and one in ten was off by a factor of 2. None of those was a metal or a magnet, or held hydrogen."}, "notes": ["The crystal is taken as perfectly ordered, and any mixing of its elements on one kind of site, as in a solid solution, would usually lower the conductivity, and greatly if their masses differ widely.", "The conductivity is a mean over directions, for the perfect lattice as it is at 0 K, whether or not that survives to this temperature.", "The force constants were fitted to the forces in 158 randomly displaced supercells, with Born charges found by perturbation theory with PBEsol+U, on the crystal as relaxed in that, with a U of 6.2 eV on W.", "The forces are those of the ferromagnetic state that was calculated, at 0 K. Heat that the spins carry is left out, and so is their scattering of phonons. That scattering would lower the lattice's part, above all where the spins are disordered. In our test at 300 K, MnF₂, MnO and MnTe, and NiO and Fe₂O₃ with a U, came out at 0.7 to 1.4 times their measured conductivities, but Cr₂O₃ at 3.4 times.", "The strongest bonds set the cubic forces' share, which says little of a loosely held atom.", "The carriers' medians are weighted by the heat that each mode carries, and that of the free path needn't be the product of the other two. These medians follow whichever modes still carry the heat, so more scattering can raise them.", "The carriers' speed along a direction is only its part that way, and the figures that name no direction are of the mean.", "Branches are counted from the lowest at each wavevector.", "The phonons' mesh has 1,210 wavevectors, and a listed mode's share of the heat is that of all its equivalent wavevectors together. The modes nearest Γ also stand for the longer waves that the mesh misses, so their shares, and those of the lowest frequencies, depend on the mesh.", "Tunnelling between branches is in the conductivity, and is left out of the shares of the heat and of the medians.", "The grains' walls are taken to scatter every phonon. The values by axis within one grain have the bulk crystal's tunnelling.", "The heat capacity and the diffusivity too are the vibrations' alone.", "Wavevectors q are in the reciprocal axes of the conventional cell.", "The values leave out spin–orbit coupling.", "The remaining notes are on the crystal's structure and ground state.", "The gap in r²SCAN+U may be too narrow, but a U on Mo or W can also open a gap in a crystal that is really a metal.", "The magnetic orders were compared without spin–orbit coupling, which is strong on W, and can change which is lowest.", "r²SCAN+U can choose the wrong magnetic order, or give one to a crystal that really has none.", "A U can give moments to a compound with one d electron that really has none, as it does the metal SrVO₃, and VO₂, whose ions really pair."], "caution": "The crystal's structure or ground state is in some doubt; see the notes after the results.", "structure": {"cell": {"a": 5.131, "b": 9.695, "c": 5.674, "beta": 92.83}, "sites": [["Ba", "2a", 0, 0, 0], ["W", "4h", 0, 0.3424, 0.5], ["O", "4i", 0.3948, 0, 0.697], ["O", "8j", 0.1922, 0.1902, 0.3121]], "relaxed_in": "r²SCAN+U (U = 3 eV on W)", "starting_structure": "a calculated one from the Alexandria database"}, "values": {"conductivity_W_per_m_K": 3.5, "conductivity_by_axis_W_per_m_K": {"a": 4.0, "b": 4.4, "c": 2.2}, "isotopically_pure_conductivity_W_per_m_K": 3.6, "conductivity_in_100_nm_grains_W_per_m_K": 2.9, "conductivity_by_axis_within_one_100_nm_grain_W_per_m_K": {"a": 3.3, "b": 3.7, "c": 1.7}, "frequency_below_which_heat_is_carried_in_100_nm_grains_cm-1": {"50%": 59, "90%": 265}, "percent_of_heat_by_the_lowest_three_branches_in_100_nm_grains": 61, "lattice_thermal_diffusivity_mm2_per_s": 1.7, "isochoric_heat_capacity_MJ_per_m3_K": 2.03, "heat_carriers": {"median_free_path_nm": 13, "median_speed_km_per_s": 2.2, "median_lifetime_ps": 6.6, "percent_of_heat_capacity_that_carries_half_the_heat": 3.2}, "heat_carriers_along_the_best_direction": {"median_speed_km_per_s": 1.9, "median_lifetime_ps": 6.1, "percent_of_heat_capacity_that_carries_half_the_heat": 2.0}, "heat_carriers_along_the_worst_direction": {"median_speed_km_per_s": 1.4, "median_lifetime_ps": 9.7, "percent_of_heat_capacity_that_carries_half_the_heat": 0.81}, "frequency_below_which_heat_is_carried_cm-1": {"50%": 51, "90%": 237}, "percent_of_heat_by_frequency_cm-1": {"0 to 50": 48, "50 to 100": 28, "100 to 150": 7, "150 to 200": 4, "200 to 250": 4, "250 to 300": 2, "300 to 350": 0, "350 to 400": 1, "400 to 450": 1, "over 450": 5}, "percent_of_heat_by_branch": {"1": 23, "2": 23, "3": 22, "4": 4, "5": 4, "6": 2, "7 to 27": 23}, "modes_that_carry_the_most_heat": [{"branch": 3, "at": "q = (0, 1/5, 0)", "equivalent_wavevectors": 2, "frequency_cm-1": 35, "speed_km_per_s": 5.0, "lifetime_ps": 29, "percent_of_heat": 2.3}, {"branch": 3, "at": "q = (1/11, 0, 0)", "equivalent_wavevectors": 2, "frequency_cm-1": 29, "speed_km_per_s": 4.9, "lifetime_ps": 34, "percent_of_heat": 2.1}, {"branch": 3, "at": "q = (0, 0, 1/11)", "equivalent_wavevectors": 2, "frequency_cm-1": 19, "speed_km_per_s": 3.5, "lifetime_ps": 70, "percent_of_heat": 2.0}, {"branch": 3, "at": "q = (1/11, 1/5, 0)", "equivalent_wavevectors": 4, "frequency_cm-1": 47, "speed_km_per_s": 5.0, "lifetime_ps": 13, "percent_of_heat": 1.6}, {"branch": 2, "at": "q = (1/11, 0, 0)", "equivalent_wavevectors": 2, "frequency_cm-1": 15, "speed_km_per_s": 3.0, "lifetime_ps": 54, "percent_of_heat": 1.3}, {"branch": 3, "at": "q = (0, 1/5, 1/11)", "equivalent_wavevectors": 4, "frequency_cm-1": 40, "speed_km_per_s": 4.7, "lifetime_ps": 11, "percent_of_heat": 1.2}, {"branch": 1, "at": "q = (0, 1/5, 1/11)", "equivalent_wavevectors": 4, "frequency_cm-1": 18, "speed_km_per_s": 2.6, "lifetime_ps": 35, "percent_of_heat": 1.2}, {"branch": 3, "at": "q = (1/11, 1/5, −1/11)", "equivalent_wavevectors": 4, "frequency_cm-1": 46, "speed_km_per_s": 4.5, "lifetime_ps": 12, "percent_of_heat": 1.1}], "heat_capacity_weighted_anharmonic_linewidth_percent_of_frequency": 2.3, "cubic_forces_at_classical_thermal_displacements_percent_of_harmonic": 16, "four_phonon_percent_of_heat_carrying_phonons_scattering": 8, "tunnelling_percent_of_conductivity": 6}, "ground_state": {"method": "r²SCAN+U", "program": "dft", "energy_above_hull_meV_per_atom": 68, "magnetic_order": "ferromagnetic", "kind_of_order_is_decided_in_this_method": false}, "notes_on_the_results": {"notes": ["The conductivity would be 8% higher without four-phonon scattering, and 1% lower in the relaxation-time approximation.", "Our own correction for the longest sound waves, which phono3py's mesh samples poorly, gives 8% of the conductivity.", "Tunnelling isn't calculated again for the mean values without four-phonon scattering, with one isotope of each element and in grains, but is held at 0.22 W/(m K).", "By the fitted force constants, the lowest optical mode at Γ is 81 cm⁻¹, moving the atoms mostly along a, with 76% of its kinetic energy on Ba and 16% on W; and the lowest mode of the waves that double the cell, at q = (1/2, 1/2, 1/2), is 18 cm⁻¹, with 42% of its kinetic energy on Ba, 42% on W and 16% on O. Under 40 cm⁻¹ the fit can be off by tens of cm⁻¹, and can hide a weak instability.", "A separate calculation of its harmonic spectrum, by frozen waves, found no imaginary mode at its own wavevectors.", "The remaining notes are on the crystal's structure and ground state.", "The magnetic order is undecided, since the lowest states are too close to rank with confidence.", "The gap depends on the order: in r²SCAN+U and on the same k-points, another state, with opposed spins and no net moment, has a gap that is 0.10 eV wider.", "A U works against bonds between atoms of Mo or W, and favours moments in their place: in our tests with r²SCAN, it removed the pairs of MoO₂'s measured structure, and took the real La₂Mo₂O₇ from 9 to 67 meV per atom above the hull. Here such atoms have moments and lie near enough to bond, so those moments, the structure and any gap may be false, and the crystal may seem more stable than it is."]}, "run_times": {"this_property": ["Drawing of randomly displaced supercells: 1 s on 4 vCPUs (AMD EPYC).", "r²SCAN+U single point, 148 runs (spin-polarised): from 16 s (27 atoms, 18 k-points) to 71 s (45 atoms, 3×3×3 k-mesh) on 16 vCPUs, summing to 68 min.", "r²SCAN+U single point, 14 runs (27 atoms, 12 k-points, spin-polarised): 36 to 43 s each on 4 vCPUs (AMD EPYC), summing to 9.2 min.", "PBEsol+U single point, 5 runs (9 atoms, spin-polarised): from 5 s (36 k-points, light settings) to 18 s (300 k-points) on 4 vCPUs (AMD EPYC), summing to 50 s.", "PBEsol+U search for the lowest filling of the orbitals, 2 runs (9 atoms, 3×3×3 k-mesh, spin-polarised, light settings): 3 to 32 s each on 4 vCPUs (AMD EPYC).", "PBEsol+U relaxation (9 atoms, 60 k-points, spin-polarised, 8 steps): 23 s on 4 vCPUs (AMD EPYC).", "PBEsol+U single point with band energies (9 atoms, 300 k-points, bands at 153 k-points, spin-polarised): 14 s on 16 vCPUs (AMD EPYC).", "PBEsol+U single point with band energies, 2 runs (9 atoms, 300 k-points, spin-polarised): 14 s (bands at 10 k-points) and 18 s (bands at 36 k-points) on 4 vCPUs (AMD EPYC).", "PBEsol+U DFPT permittivity and Born charges with their ground state (9 atoms, 108 k-points, spin-polarised): 1.8 min on 16 vCPUs (AMD EPYC).", "phono3py and FourPhonon, phonon Boltzmann transport with three-phonon scattering and randomly sampled four-phonon processes, after a fit of force constants to given forces (9 atoms, 1,210 three-phonon q-points): 7.2 min on 16 vCPUs (AMD EPYC).", "Together these used 21 vCPU-hours."]}}